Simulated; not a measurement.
{"formula": "Sc3Mg7", "space_group": "C2/m", "property": "optical response and colour of a metal", "method": {"name": "r²SCAN", "program": "dft", "known_error": "In our tests on 21 metals, its reflectance near 633 nm missed the measured one by 4 percentage points in the median, but by 19 to 28 in copper, TiN and AuAl₂, and in an earlier test by 38 in VN."}, "notes": ["The spectrum is that of independent particles, without local fields or spin–orbit coupling. The free electrons' damping isn't calculated, but taken as 0.1 eV. The transitions between bands are smeared by 0.1 eV, and their lifetimes, which would smooth peaks and dips, are left out.", "A reflectance is a flat surface's at normal incidence, and the colour is that of its mirror reflection in daylight. They and ε are means over polarisations. The film is free-standing and has that mean ε, and the sunlight is AM1.5G. The sphere is far smaller than the wavelength, and a value for a range is a mean over photon energy.", "The lowest plasmon is taken as the first energy at which ε₁ rises through zero with an ε₂ under 2, or under 5 if that zero is sharp. The strongest peak of energy loss can lie far higher. Over 8 eV ε₁ often grazes zero, so the plasmon can be many eV wide, and another zero could have counted. Its energy hasn't been tested against measurement."], "structure": {"cell": {"a": 15.55, "b": 4.968, "c": 6.215, "beta": 107.86}, "sites": [["Sc", "2a", 0, 0, 0], ["Sc", "4i", 0.2033, 0, 0.7976], ["Mg", "2c", 0, 0, 0.5], ["Mg", "4i", 0.1995, 0, 0.2949], ["Mg", "4i", 0.3958, 0, 0.6111], ["Mg", "4i", 0.4024, 0, 0.1157]], "relaxed_in": "r²SCAN", "starting_structure": "a calculated one from the Alexandria database"}, "values": {"unscreened_plasma_energy_of_free_electrons_eV": 3.28, "least_unscreened_plasma_energy_over_polarisations_eV": 2.87, "polarisation_of_plasmon_and_onset": "in the direction in which the crystal conducts best", "lowest_plasmon_eV": 11.58, "interband_onset_eV": null, "reflectance_percent": {"450 nm": 60, "550 nm": 60, "633 nm": 62, "650 nm": 62}, "permittivity_at_633_nm": {"ε1": -7.8, "ε2": 19}, "interband_ε2": {"0.5 eV": 77, "0.75 eV": 48, "1 eV": 32, "1.25 eV": 27, "1.5 eV": 23, "2 eV": 18, "3 eV": 8.3, "5 eV": 5.0}, "plasmonic_quality_−ε1/ε2_at_633_nm": 0.42, "colour_CIELAB": {"L*": 82, "a*": 1, "b*": 1, "C*": 2}, "sunlight_absorbed_by_an_opaque_piece_percent": 36, "daylight_through_a_10_nm_film_percent": 27, "width_of_hyperbolic_range_eV": 0.0, "absorption_of_a_small_sphere_in_water_um2_per_um3": {"400 to 700 nm": 21, "700 to 1350 nm": 5.3}, "mean_interband_ε2_from_800_to_2500_nm": 38}, "ground_state": {"method": "r²SCAN", "program": "dft", "energy_above_hull_meV_per_atom": 8, "magnetic_order": "none"}, "notes_on_the_results": {"notes": ["The free electrons' plasma energy is 3.28 eV (3.6 at 10° from c, 3.3 nearly perpendicular to the bc plane and 2.9 along b). The plasmon is given for light polarised in the direction in which the crystal conducts best. That polarisation's ε₁ first rises through zero at 3.57 eV, but with an ε₂ of 6.3 that is too damped to count as a plasmon. The lowest zero that is sharp, or has little loss, is the plasmon at 11.58 eV.", "Up to 8 eV, the mean ε₂ of the transitions between bands has a local peak of 10 at 4.1 eV. For light polarised in the direction in which the crystal conducts best, the ε₂ of the transitions between bands is already over 1 at 0.3 eV, the lowest energy that is looked at, so no onset is given. A clear window, in which it stays under 1 just above the plasmon, is looked for only where the plasmon lies under 5 eV.", "At 633 nm, depending on the polarisation, the reflectance runs from 60 to 64%, a contrast of 4 points.", "Between 0.5 and 5 eV, a small sphere of it in water absorbs with its most prominent peak at 3.36 eV, where its cross-section for each volume is 63 μm² per μm³ and ε is −4.3 + 5.3i for the polarisation that absorbs most. By 5 eV that cross-section has risen further, to 82. The sphere's plasmon needs ε₁ near −3.5 and a small ε₂.", "From 3.43 eV to 3.85 eV, ε₁ is negative for one polarisation and positive for another. But to count as hyperbolic it has to be larger in size than ε₂ in both, and no such range is 0.05 eV wide. Within that stretch it comes nearest at 3.57 eV, where ε is −1.5 + 5.7i along b and 1.8 + 6.8i at 12° from a."]}, "run_times": {"this_property": ["r²SCAN single point with independent-particle optics (10 atoms, 288 k-points, 144-point k-mesh for the optics, 133 bands, k·p interpolation between the k-points): 39 s on 16 vCPUs (AMD EPYC)."]}}